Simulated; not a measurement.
{"material": "amorphous SiO₂/largely crystalline HfO₂ with an oxide layer of 75% Sr and 25% Tc", "family": "dipole layers between amorphous silica and largely crystalline hafnia", "design": {"dopant": "Tc", "codopant": "Sr", "share": 75}, "added_cations_1e14_per_cm2": {"Sr": 5.44, "Tc": 1.81}, "method": "Learned potentials made this structure. NEP89 quenched the two films, and PET-MAD relaxed them, and then, with every mass set to 25 u, melted the middle of the stack at 5000 K, held it at 3200 K for 4.5 ps, cooled it to 1400 K in 9 ps and then to 100 K, and relaxed it. r²SCAN at 500 eV (PAW, Γ point, dipole correction) then relaxed it for up to 12 steps, towards 0.12 eV/Å. Atoms tagged 0 stayed where the potentials put them, and those tagged 2 moved as one body. The undoped stacks' and crystalline oxides' values were calculated beforehand in the DFT code, with the same PAW files. A threshold shift is the vacuum step of a blank, which is the same stack with a layer of HfO₂, less this stack's. In trials with Tc alone, no chain of bonds joined the silica to the hafnia in 8 of 11 cells. The shift of such a cell is that of two separate faces with the oxide between them, and not of a bonded gate stack.", "check_against_measurements": "This method missed its check: for six elements, differences between mean shifts were 0.32 V off, where 0.25 was allowed and predicting no change gives 0.44. That supports a large change's direction, and not its size. The other quantities are unchecked. Measured with Sr alone, in other stacks: the most negative of five caps of unknown dose (Kirsch et al., Applied Physics Letters, 2008), whose shifts were 0.25 to 0.6 V in size (Sivasubramani et al., VLSI Symposium 2007). No measured shift was compared for Tc.", "limits": "There is no silicon channel, gate metal or fixed charge, and the layer was put at the interface by hand. The potentials have no explicit long-range electrostatics. PET-MAD's energies favour large dipoles more than r²SCAN's do, so it probably exaggerates differences between layers. The slab's free faces can set its gap. The melt's height is fixed by an assumed volume for each oxide, which the added thickness mostly repeats.", "note": "This is one small glass. Its step scatters from glass to glass by 0.6 to 1.2 V, depending on the layer, so only the mean of many is a prediction. A state's shares are as the DFT code divides it among the atoms, and another division would give other shares.", "zero_of_the_shifts": "The blank only adds HfO₂ to HfO₂, which should shift nothing, yet its vacuum step lies 0.26 ± 0.05 V from that of the stack with no layer, for an unknown cause. So the zero of these shifts is unsure by about that much, and those from the blank were mostly more negative than the measured ones.", "threshold_shift_of_all_cells_V": {"mean": -0.883, "standard_error": 0.09, "cells": 110, "mean_from_the_stack_with_no_layer": -0.602}, "r2SCAN": {"vacuum_step_hafnia_less_silica_eV": 0.005, "slab_gap_eV": 1.981, "highest_filled_state_shares": {"Si": 0.03, "O": 0.95, "Hf": 0.0, "Sr": 0.01, "Tc": 0.0}, "lowest_empty_state_shares": {"Si": 0.0, "O": 0.48, "Hf": 0.02, "Sr": 0.01, "Tc": 0.49}, "threshold_shift_V": -1.485, "largest_force_left_eV_per_angstrom": 0.138, "dopants": {"Sr": {"effective_coordination_number": 5.14, "oxygen_bond_angstrom": 2.529, "share_of_its_oxygens_on_Si": 0.58, "share_of_its_oxygens_on_Hf": 0.33}, "Tc": {"effective_coordination_number": 4.18, "oxygen_bond_angstrom": 1.755, "share_of_its_oxygens_on_Si": 0.0, "share_of_its_oxygens_on_Hf": 0.6}}, "Si_O_Si_bridges": 42, "oxygens_on_one_Si": 11, "O_O_bonds": 0}, "structure_from_the_learned_potentials": {"cell_angstrom": [10.5, 10.5, 30.0], "elements": "Si O Si O O O O O O Si O O Si O O O Si O O O Si O O O Si O O O O O Si O Si Si Si Si Si Si O O O O O Si Si O O O Si O O Si O Si Si O O Si O Si O O O O Si O O O O O Si O O Hf O O O O O O O O Hf Hf O Hf O O Hf O O O O O O O O O Hf Hf Hf Hf Hf Hf Hf O Hf O O O O O Hf Hf Hf Hf O O O Hf O O O Hf O O O Hf O O O O O Hf Hf O O O O Hf O Hf O O Sr Tc O O Sr O Sr O Sr O O O O O O O O Tc Sr Sr O", "tags": "001010011000010001111111000001010000111000110110110101100110010001101110211221221112112121212112221212111221111211212211222211222212122112121221111111111111111111111", "positions_angstrom": [[4.132, 8.754, 5.967], [2.688, 8.373, 5.265], [8.555, 7.305, 13.434], [7.721, 10.191, 6.328], [7.419, 6.786, 12.259], [3.812, 10.216, 6.575], [1.936, 1.716, 6.085], [3.945, 3.517, 9.954], [2.363, 5.073, 13.922], [5.612, 3.394, 6.679], [0.353, 2.418, 8.175], [10.269, 0.332, 6.681], [8.254, 7.881, 8.502], [9.426, 2.488, 10.373], [8.756, 3.938, 7.937], [3.432, 5.638, 8.385], [9.342, 2.672, 8.769], [2.592, 1.511, 11.048], [4.163, 9.281, 11.989], [7.43, 4.101, 13.503], [3.68, 5.884, 13.502], [5.613, 2.271, 13.345], [9.665, 2.821, 12.947], [1.475, 6.199, 9.969], [0.407, 1.832, 6.637], [3.043, 1.366, 8.355], [9.001, 9.326, 8.485], [4.945, 4.82, 6.256], [0.233, 7.231, 5.586], [9.352, 8.595, 12.639], [9.237, 6.753, 6.025], [3.314, 8.04, 9.884], [8.638, 3.799, 6.31], [2.546, 6.866, 9.01], [3.883, 5.871, 6.83], [1.753, 7.31, 6.112], [3.037, 8.252, 11.49], [8.637, 3.21, 14.192], [6.186, 3.354, 11.145], [9.83, 2.774, 5.81], [2.514, 5.866, 5.935], [5.71, 3.415, 8.283], [10.293, 0.414, 11.869], [0.216, 9.525, 12.666], [7.04, 8.724, 6.109], [4.901, 4.863, 12.968], [7.61, 7.818, 14.614], [8.46, 1.379, 8.291], [5.541, 4.038, 9.8], [7.77, 1.12, 12.065], [4.424, 7.41, 6.855], [7.658, 6.049, 10.776], [5.634, 8.903, 5.305], [6.019, 3.756, 12.743], [9.312, 1.699, 11.79], [9.16, 6.843, 7.648], [8.917, 5.226, 5.597], [3.151, 2.141, 9.769], [7.839, 7.516, 9.984], [3.354, 1.25, 6.786], [6.888, 8.104, 7.631], [8.909, 5.142, 10.784], [7.098, 3.296, 6.014], [4.581, 2.198, 6.275], [8.854, 0.055, 7.441], [1.512, 8.828, 11.923], [6.133, 10.297, 13.642], [1.863, 7.658, 7.732], [6.227, 5.519, 9.999], [3.259, 6.8, 12.198], [6.863, 1.176, 13.48], [8.114, 7.74, 5.362], [9.138, 1.514, 24.681], [10.074, 3.155, 17.367], [4.159, 6.809, 14.731], [6.329, 1.512, 24.731], [9.139, 5.016, 24.678], [0.025, 4.923, 20.829], [1.399, 3.263, 22.919], [3.895, 8.513, 24.682], [5.225, 8.588, 20.482], [8.233, 6.885, 18.981], [1.421, 8.456, 19.318], [10.434, 10.261, 24.307], [4.125, 4.892, 17.302], [4.248, 3.085, 20.593], [3.89, 1.519, 24.677], [5.138, 4.934, 20.247], [7.767, 1.514, 23.208], [5.219, 1.36, 20.505], [3.93, 6.762, 22.722], [5.444, 6.739, 18.82], [9.145, 8.515, 24.681], [9.077, 9.714, 16.192], [10.463, 8.443, 20.788], [3.886, 5.017, 24.682], [6.328, 5.012, 24.732], [3.924, 3.27, 22.722], [4.07, 6.745, 20.532], [5.184, 6.763, 24.308], [1.421, 10.185, 16.033], [2.518, 5.014, 23.206], [9.081, 3.452, 20.503], [9.399, 6.664, 20.587], [6.856, 8.216, 19.278], [6.65, 3.264, 22.918], [10.436, 6.763, 24.303], [0.344, 6.691, 19.08], [8.757, 3.948, 18.573], [0.331, 2.803, 19.444], [3.214, 10.236, 15.44], [9.176, 3.262, 22.724], [1.477, 4.946, 19.432], [1.778, 1.426, 19.09], [7.766, 5.014, 23.207], [4.08, 10.261, 20.648], [9.178, 10.262, 22.724], [1.08, 5.014, 24.729], [7.957, 8.52, 21.07], [9.261, 10.166, 20.639], [1.079, 1.512, 24.735], [6.336, 8.515, 24.733], [6.653, 10.262, 22.915], [5.179, 3.264, 24.305], [1.286, 8.592, 17.196], [7.995, 5.05, 21.116], [6.654, 6.765, 22.921], [5.186, 10.262, 24.306], [1.403, 10.264, 22.919], [3.929, 10.26, 22.724], [2.712, 8.473, 21.03], [9.179, 6.765, 22.721], [1.071, 1.44, 17.099], [2.522, 8.515, 23.208], [2.515, 1.514, 23.208], [2.955, 10.198, 18.969], [6.905, 8.692, 17.333], [1.405, 6.765, 22.913], [2.906, 3.202, 19.127], [10.43, 3.262, 24.308], [2.673, 1.444, 21.059], [7.771, 8.514, 23.209], [1.086, 8.512, 24.73], [6.796, 5.248, 17.093], [8.724, 6.74, 16.505], [7.911, 10.465, 17.189], [0.685, 9.963, 14.163], [5.767, 3.283, 18.694], [0.595, 5.377, 11.989], [7.925, 10.06, 19.049], [2.238, 6.199, 16.141], [9.682, 6.295, 13.928], [6.55, 9.082, 11.602], [0.382, 10.466, 19.478], [2.776, 5.06, 21.089], [0.958, 4.574, 17.454], [8.775, 1.436, 17.567], [6.516, 0.537, 16.427], [9.344, 3.729, 15.527], [2.761, 6.704, 19.034], [8.458, 1.539, 21.012], [5.554, 4.923, 18.209], [5.399, 8.739, 15.366], [3.494, 0.703, 13.206], [7.915, 1.77, 14.559]]}, "structure_after_r2SCAN": {"cell_angstrom": [10.5, 10.5, 30.0], "elements": "Si O Si O O O O O O Si O O Si O O O Si O O O Si O O O Si O O O O O Si O Si Si Si Si Si Si O O O O O Si Si O O O Si O O Si O Si Si O O Si O Si O O O O Si O O O O O Si O O Hf O O O O O O O O Hf Hf O Hf O O Hf O O O O O O O O O Hf Hf Hf Hf Hf Hf Hf O Hf O O O O O Hf Hf Hf Hf O O O Hf O O O Hf O O O Hf O O O O O Hf Hf O O O O Hf O Hf O O Sr Tc O O Sr O Sr O Sr O O O O O O O O Tc Sr Sr O", "tags": "001010011000010001111111000001010000111000110110110101100110010001101110211221221112112121212112221212111221111211212211222211222212122112121221111111111111111111111", "positions_angstrom": [[4.132, 8.754, 5.967], [2.688, 8.373, 5.265], [8.254, 7.004, 13.39], [7.721, 10.191, 6.328], [7.164, 6.528, 12.154], [3.812, 10.216, 6.575], [1.936, 1.716, 6.085], [3.791, 3.524, 9.876], [2.001, 4.564, 13.674], [5.612, 3.394, 6.679], [0.353, 2.418, 8.175], [10.269, 0.332, 6.681], [8.254, 7.881, 8.502], [9.533, 2.383, 10.34], [8.756, 3.938, 7.937], [3.432, 5.638, 8.385], [9.342, 2.672, 8.769], [2.456, 1.47, 11.015], [3.504, 8.857, 12.315], [7.142, 3.626, 13.393], [3.365, 5.343, 13.375], [5.409, 1.717, 12.946], [9.492, 2.433, 12.838], [1.474, 6.293, 10.025], [0.407, 1.832, 6.637], [3.043, 1.366, 8.355], [9.001, 9.326, 8.485], [4.945, 4.82, 6.256], [0.233, 7.231, 5.586], [8.983, 8.368, 12.717], [9.237, 6.753, 6.025], [3.329, 7.951, 9.977], [8.638, 3.799, 6.31], [2.546, 6.866, 9.01], [3.883, 5.871, 6.83], [1.753, 7.31, 6.112], [2.573, 7.79, 11.525], [8.336, 2.669, 13.984], [6.065, 3.196, 10.982], [9.83, 2.774, 5.81], [2.514, 5.866, 5.935], [5.71, 3.415, 8.283], [10.116, 0.053, 11.668], [-0.126, 9.177, 12.558], [7.04, 8.724, 6.109], [4.573, 4.295, 12.884], [7.3, 7.208, 14.641], [8.46, 1.379, 8.291], [5.395, 4.002, 9.76], [7.634, 0.908, 11.614], [4.424, 7.41, 6.855], [7.522, 5.913, 10.676], [5.634, 8.903, 5.305], [5.769, 3.29, 12.594], [9.202, 1.393, 11.594], [9.16, 6.843, 7.648], [8.917, 5.226, 5.597], [3.032, 2.131, 9.765], [7.782, 7.4, 9.935], [3.354, 1.25, 6.786], [6.888, 8.104, 7.631], [8.714, 4.935, 10.579], [7.098, 3.296, 6.014], [4.581, 2.198, 6.275], [8.854, 0.055, 7.441], [1.003, 8.237, 11.815], [6.062, 9.705, 13.001], [1.863, 7.658, 7.732], [6.011, 5.506, 9.98], [3.091, 6.332, 12.073], [6.701, 0.633, 12.962], [8.114, 7.74, 5.362], [8.716, 0.823, 24.317], [9.67, 2.449, 17.119], [3.805, 6.229, 14.632], [5.907, 0.821, 24.368], [8.716, 4.326, 24.315], [-0.423, 4.27, 20.501], [0.977, 2.572, 22.556], [3.472, 7.822, 24.318], [4.785, 7.909, 20.142], [7.766, 6.28, 18.558], [0.964, 7.785, 19.0], [10.011, 9.57, 23.944], [3.678, 4.203, 16.993], [3.849, 2.419, 20.224], [3.467, 0.828, 24.313], [4.717, 4.283, 19.901], [7.344, 0.823, 22.845], [4.787, 0.668, 20.148], [3.508, 6.071, 22.359], [5.011, 6.077, 18.432], [8.722, 7.824, 24.318], [8.669, 9.156, 15.927], [10.006, 7.747, 20.434], [3.464, 4.326, 24.319], [5.906, 4.321, 24.369], [3.502, 2.579, 22.359], [3.644, 6.076, 20.168], [4.761, 6.072, 23.944], [1.146, 9.603, 15.858], [2.095, 4.324, 22.843], [8.632, 2.777, 20.175], [8.916, 5.991, 20.197], [6.403, 7.607, 18.913], [6.227, 2.573, 22.555], [10.014, 6.072, 23.94], [-0.116, 6.011, 18.705], [8.377, 3.376, 18.256], [-0.119, 2.115, 19.169], [2.942, 9.774, 15.328], [8.753, 2.571, 22.361], [1.03, 4.277, 19.123], [1.355, 0.761, 18.825], [7.344, 4.323, 22.844], [3.65, 9.582, 20.291], [8.756, 9.571, 22.36], [0.657, 4.323, 24.366], [7.508, 7.816, 20.705], [8.813, 9.49, 20.279], [0.656, 0.822, 24.372], [5.913, 7.824, 24.37], [6.23, 9.572, 22.552], [4.756, 2.573, 23.942], [0.911, 7.925, 16.876], [7.54, 4.377, 20.746], [6.232, 6.074, 22.558], [4.764, 9.571, 23.943], [0.98, 9.573, 22.556], [3.506, 9.569, 22.361], [2.274, 7.795, 20.666], [8.756, 6.074, 22.358], [0.641, 0.818, 16.841], [2.099, 7.824, 22.844], [2.093, 0.823, 22.845], [2.505, 9.539, 18.611], [6.205, 8.364, 17.054], [0.983, 6.074, 22.55], [2.464, 2.526, 18.803], [10.007, 2.571, 23.944], [2.255, 0.756, 20.719], [7.348, 7.823, 22.846], [0.663, 7.821, 24.367], [6.345, 4.497, 16.719], [8.475, 5.698, 16.254], [7.414, 9.874, 16.806], [0.492, 9.688, 13.965], [5.297, 2.594, 18.379], [0.313, 5.085, 11.876], [7.549, 9.37, 18.695], [1.857, 5.651, 16.001], [9.427, 5.958, 13.709], [5.583, 8.324, 11.141], [-0.038, 9.796, 19.178], [2.359, 4.38, 20.73], [0.527, 3.896, 17.144], [8.215, 0.847, 17.332], [6.192, 0.002, 15.803], [8.935, 3.198, 15.354], [2.316, 6.027, 18.686], [8.01, 0.857, 20.66], [5.124, 4.251, 17.872], [5.028, 8.266, 14.884], [3.061, 0.488, 13.219], [7.688, 1.176, 14.144]]}, "run_times": ["melt and quench of 2 cells with the learned potential PET-MAD, 64 runs (165 atoms): 2,570 to 5,866 s each on 4 vCPUs (AMD EPYC, Intel Xeon).", "r²SCAN relaxation, 127 runs (165 atoms): 171 to 1,228 s each on 16 vCPUs (AMD EPYC, Intel Xeon).", "HSE06 single point, 4 runs (165 atoms): 699 to 2,235 s each on 16 vCPUs (AMD EPYC, Intel Xeon)."]}